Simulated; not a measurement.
{"formula": "Cs2MoO2S2", "space_group": "P2_1/c", "property": "Bader charges", "method": {"name": "r²SCAN+rVV10, with Bader's analysis of the density", "program": "our DFT code", "known_error": "In our tests on over 100 crystals, our DFT code's and VASP's mean charges of an element differed by 0.01 e in the median, and by about 0.3 e at most, in perchlorates, where our DFT code's match a calculation with all the electrons."}, "notes": ["A Bader charge is not an oxidation state: in a salt it's usually smaller, and in an alloy it also counts how the atoms share the space.", "Our own script averages the atoms' charges, and gives any maximum of the density on a bond between two like atoms of a non-metal or metalloid to those atoms.", "The remaining notes are on the crystal's structure and ground state.", "The gap in r²SCAN+rVV10 is typically 20 to 30% too narrow, by our tests."], "values": {"mean_charges_e": {"Cs": 0.85, "Mo": 2.19, "O": -1.01, "S": -0.94}, "mean_basin_volumes_Å3": {"Cs": 36.3, "Mo": 13.1, "O": 19.5, "S": 36.1}}, "structure": {"cell": {"a": 7.014, "b": 8.845, "c": 14.189, "beta": 116.24}, "sites": [["Cs", "4e", 0.1563, 0.1953, 0.4495], ["Cs", "4e", 0.3418, 0.52, 0.6968], ["Mo", "4e", 0.2222, 0.7189, 0.4131], ["O", "4e", 0.151, 0.5411, 0.4396], ["O", "4e", 0.408, 0.7088, 0.3626], ["S", "4e", 0.0667, 0.1578, 0.6972], ["S", "4e", 0.366, 0.6544, 0.0638]], "relaxed_in": "r²SCAN+rVV10", "starting_structure": "a calculated one from the Materials Cloud three-dimensional crystals database, as copied in the data set Massive Atomic Diversity"}, "ground_state": {"method": "r²SCAN+rVV10", "program": "our DFT code", "energy_above_hull_meV_per_atom": 7, "magnetic_order": "none"}, "notes_on_the_results": {"notes": ["The remaining notes are on the crystal's structure and ground state.", "The crystal lies 7 meV per atom above another structure of this formula, one from the Materials Project in space group C2/c."]}, "run_times": {"this_property": ["Our DFT code, r²SCAN+rVV10 single point with Bader charges (28 atoms, 48 k-points): 29 s on 16 vCPUs (AMD EPYC)."]}}